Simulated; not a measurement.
{"fragment": "cyclo[CH2CH2CHCHCH]", "formula": "C5H7", "face": "Rh(111)", "about": "Part of a network of reactions for the thermal atomic layer deposition of Rh on itself. The slab was cut from the crystal at rev-vdW-DF2's lattice (a = 3.811 Å), and is 6.6 Å thick, with its lowest 50% of atoms held. In rev-vdW-DF2's tests of this slab with Cl, CO and an adatom, a finer k-mesh than the energies' moved an energy of adsorption by up to 0.01 eV (0.6%), a wider cell (where the site was the same) by 0.04 eV (2.1%), and more held layers by 0.06 eV (3.0%), where the percentages are of those energies' mean size. The clean slab has no moment in rev-vdW-DF2, but r²SCAN+rVV10 has a magnetic state that is 3 meV an atom lower, which isn't used.", "method": "Plane-wave PAW DFT. rev-vdW-DF2 made the structures and vibrations, from starts that learned potentials proposed, and r²SCAN+rVV10, optB88-vdW and RPBE are single points on those structures. optB88-vdW is close kin to rev-vdW-DF2, so their agreement shows little, and RPBE has no dispersion, so it binds large fragments too weakly. A star marks what is adsorbed. Each fragment is alone in its cell on a clean face, where a film that grows is crowded and rough. Energies are electronic, with no zero-point energy unless they say so. The slab is Rh64, with its lowest 32 atoms held, in a cell of 1.01 nm² by 25 Å, with a dipole correction. Its k-mesh is 2×2 shifted for structures and 3×3 shifted for energies, which are extrapolated from a Gaussian smearing of 0.2 eV. Each energy had a search for lower electronic states. rev-vdW-DF2's also tested for a magnet, and the other methods have spin only where it found one. Free molecules and solids were relaxed in rev-vdW-DF2 too, in cells and meshes of their own, and each method has one cutoff for them and the slab. Atoms count as bonded within 1.22 times the sum of their covalent radii plus 0.1 Å, and hollows of different stacking aren't told apart. Wavenumbers are with the slab held still, so by the reduced mass the stretch of a bond to one of its atoms is too low, by up to about half where that atom is much the lighter.", "search": "The learned potential PET-MAD relaxed 64 starts, which were made by docking it at random sites. It then tried 32 changes to the lowest. Another learned potential relaxed 96 more starts. DFT relaxed 2 of the proposed structures.", "known_errors": ["Against 9 binding energies of H, O and small molecules on Ru, Rh and Ir, derived from measurements, the mean absolute error was 0.33 eV (29% of the mean size) in rev-vdW-DF2, 0.49 (43%) in r²SCAN+rVV10, 0.33 (29%) in optB88-vdW and 0.29 (25%) in RPBE. In rev-vdW-DF2, all of them were too strong. RPBE's error is mostly that of NH₃ and two alkanes, which it binds too weakly or not at all. In rev-vdW-DF2, 7 differences between them of over 0.2 eV (0.61 on average) were 25% off, and 100% had the right sign. So rev-vdW-DF2 missed our pass mark (0.2 eV and 25%, with differences under 50% off and 85% right in sign). Trends between faces are barely tested. No measured case had a halogen, a precursor or a large ligand, or was on Mo or a compound.", "A random 75 early fragments were searched again, about three times as hard and from another seed. In rev-vdW-DF2 that found a state over 0.1 eV lower (3% of a mean formation energy) in 6 of them, by at most 0.8 eV. The larger ones among them had had about 50 to 65 starts on PET-MAD, where later ones have 112."], "first_starts_that_became_something_else_on_PET-MAD": {"cyclo[CCH2CH2CHCH]* + H*": 3}, "formation_energy_eV": {"reaction": "5 CH4(g) → cyclo[CH2CH2CHCHCH]* + 6.5 H2(g)", "rev-vdW-DF2": 3.59, "r²SCAN+rVV10": 3.92, "optB88-vdW": 3.66, "RPBE": 5.57, "range": "1.98 eV, 47% of their mean size (0.33 eV without RPBE)", "signs": "agree"}, "in_rev-vdW-DF2": {"bonded": "C to 2 Rh; C to 1 Rh (×2)", "bonds_to_the_slab_Å": {"C1–Rh(s)": [2.35, 2.5], "C3–Rh(s)": [2.12], "C11–Rh(s)": [2.13]}, "own_bonds_Å": {"C1–C3": 1.46, "C3–C5": 1.53, "C5–C8": 1.55, "C1–C11": 1.44, "C8–C11": 1.52}, "bader_charge_e": -0.07, "bader_charges_e": {"C1": -0.14, "C3": -0.08, "C5": 0.02, "C8": 0.04, "C11": -0.08}, "work_function_eV": {"clean": 5.43, "with_it": 4.5}, "d_band_centre_of_the_bonded_atoms_when_clean_eV": -1.77, "largest_move_of_a_slab_atom_Å": 0.15, "wavenumbers_cm-1": "72 85 112 197 227 297 396 496 661 713 761 817 829 881 886 933 952 955 1016 1034 1079 1161 1188 1216 1251 1292 1324 1403 1417 2547 2803 2900 2960 2972 3021 3043", "structure_Å": "C1 0.00 0.00 1.99; H2 -1.01 0.46 2.11; C3 0.21 -1.44 2.17; H4 -0.60 -2.02 2.62; C5 1.62 -1.61 2.73; H6 1.63 -2.27 3.61; H7 2.32 -2.14 2.01; C8 2.14 -0.19 3.03; H9 2.02 0.04 4.11; H10 3.20 -0.05 2.79; C11 1.21 0.73 2.26; H12 1.16 1.79 2.55; Rh(s) -1.43 0.58 0.02; Rh(s) 1.32 0.60 0.14; Rh(s) -0.02 -1.81 0.10"}, "run_times": ["a search for a fragment's poses with the learned potential PET-MAD (76 atoms): 251 s on 16 vCPUs (AMD EPYC).", "relaxations with a learned potential, and not DFT (76 atoms): 11 s on one shared H100.", "rev-vdW-DF2 relaxation of a slab, 3 runs (64 to 76 atoms): 27 to 107 s each on 16 vCPUs (AMD EPYC).", "rev-vdW-DF2 single point on a slab, with a search for lower electronic states, 3 runs (64 to 76 atoms): 18 to 250 s each on 16 vCPUs (AMD EPYC).", "r²SCAN+rVV10 single point on a slab, with a search for lower electronic states, 2 runs (64 to 76 atoms): 101 to 142 s each on 16 vCPUs (AMD EPYC).", "optB88-vdW single point on a slab, with a search for lower electronic states, 2 runs (64 to 76 atoms): 40 to 50 s each on 16 vCPUs (AMD EPYC).", "RPBE single point on a slab, with a search for lower electronic states, 2 runs (64 to 76 atoms): 29 to 46 s each on 16 vCPUs (AMD EPYC).", "rev-vdW-DF2 force constants of an adsorbate by finite differences in the DFT code, 2 runs (76 atoms): 478 to 601 s each on 16 vCPUs (AMD EPYC)."]}